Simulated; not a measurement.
{"material": "amorphous Sc₀.₇Hf₀.₃O₁.₄₁N₀.₁₆ on GaN", "family": "amorphous insulators on GaN and silicon carbide", "design": {"channel": "GaN", "host": "Sc", "guest": "Hf", "share": 0.3, "nitrogen": 0.1}, "what": "one cell of amorphous Sc₀.₇Hf₀.₃O₁.₄₁N₀.₁₆", "formula": "Hf12Sc28N6O57", "method": "Quenched from the melt with the learned potential PET-MAD, which also gave the vibrations, and relaxed with its cell in r²SCAN (our DFT code). The gap with vibrations is from one snapshot, so its difference from the gap at rest is noisy. A gap is at Γ. It passes over one filled level for every 20 anions, and up to as many empty ones that are spread over fewer than ten atoms. The optical permittivity is from r²SCAN in VASP.", "check_against_measurements": {"summary": "Barriers for holes were compared with 18 photoemission values from three groups, mostly of simple oxides on GaN. A change of insulator within one group's values was 0.63 eV off, against 1.03 eV for predicting no change, but among the metal oxides alone it was hardly better than predicting no change. Barriers for electrons failed the same check (1.6 eV off, no better than no change), and oxynitrides, the interface's own dipole and the other properties are unchecked.", "properties": {"barrier for holes": {"bar": "missed, with an error in a change of 0.63 eV, where 0.5 was allowed and predicting no change gives 1.03", "least_change_taken_as_resolved": "0.65 eV"}}, "failed": {"barrier for electrons": "an error in a change of 1.63 eV, against a bar of 0.50 and 1.60 for predicting no change"}}, "known_limit": "Against 12 measured cases on GaN and SiC, ten of this method's conduction edges were within about 0.8 eV, as often high as low. MgO's was about 3 eV too low, and that of an oxide of Al and Ti 1.5 eV too high. So a change in the barrier for electrons between insulators was no better than predicting none.", "caveats": ["By our own rule, a cell is partly crystallised if its cations' strongest Bragg peak is over half a perfect crystal's. Glassy ones have 0.15 to 0.4 of it, and some lie between.", "The hybrid's gaps of these glasses can miss those of real films by about 2 eV either way. Silica's is 9.9 eV against a measured 8.9 (Afanas'ev and Stesmans, 2000), and MgO's barriers on GaN are 2.3 eV for holes and 0.1 for electrons, against a measured 1.2 and 2.8 (Supardan and colleagues, 2019)."], "quench_ps": 14.4, "partly_crystallised": false, "gap_ev": {"r2scan": 3.638, "hse06": 4.66, "dielectric_dependent_pbe0": 5.254, "dielectric_dependent_pbe0_with_vibrations": 5.094}, "cations": {"Hf": {"anions_around": 5.917, "median_bond_angstrom": 2.102}, "Sc": {"anions_around": 5.821, "median_bond_angstrom": 2.116}}, "largest_force_left_ev_angstrom": 0.027, "structure_from_learned_potential": {"lattice_angstrom": [[11.039, 0.0, 0.0], [0.0, 11.039, 0.0], [0.0, 0.0, 11.039]], "sites_fractional": [["O", 0.8917, 0.4914, 0.1275], ["Hf", 0.3737, 0.1581, 0.221], ["Sc", 0.1479, 0.8416, 0.5671], ["Hf", 0.4547, 0.4535, 0.3553], ["O", 0.2168, 0.0963, 0.2936], ["O", 0.8086, 0.9962, 0.7471], ["O", 0.1787, 0.2221, 0.5385], ["Hf", 0.1023, 0.0865, 0.4398], ["Hf", 0.3647, 0.6376, 0.6232], ["Sc", 0.5278, 0.8746, 0.1377], ["O", 0.0216, 0.1795, 0.9894], ["O", 0.8273, 0.4572, 0.8651], ["Sc", 0.764, 0.3067, 0.7557], ["Sc", 0.7885, 0.3703, 0.0354], ["O", 0.4324, 0.2065, 0.6034], ["O", 0.0103, 0.9799, 0.5683], ["O", 0.9191, 0.4266, 0.6251], ["O", 0.6797, 0.4671, 0.6629], ["Sc", 0.5132, 0.3617, 0.6498], ["O", 0.5385, 0.5631, 0.2424], ["Sc", 0.5619, 0.1286, 0.5085], ["Hf", 0.4136, 0.051, 0.9355], ["O", 0.3052, 0.7681, 0.5067], ["O", 0.839, 0.977, 0.001], ["N", 0.2705, 0.704, 0.7671], ["Sc", 0.9223, 0.8833, 0.1441], ["O", 0.7709, 0.2245, 0.1495], ["Sc", 0.6551, 0.776, 0.5997], ["O", 0.905, 0.5768, 0.4136], ["Sc", 0.1964, 0.3838, 0.1754], ["N", 0.1423, 0.4348, 0.0026], ["O", 0.2514, 0.9949, 0.5275], ["Sc", 0.2235, 0.6827, 0.3473], ["N", 0.576, 0.9489, 0.9563], ["O", 0.5747, 0.6818, 0.8976], ["O", 0.9994, 0.7194, 0.6199], ["O", 0.5845, 0.3413, 0.817], ["Sc", 0.4315, 0.8029, 0.8484], ["O", 0.6286, 0.4566, 0.0156], ["O", 0.3851, 0.4776, 0.7044], ["N", 0.7815, 0.709, 0.7667], ["Sc", 0.2958, 0.1137, 0.6722], ["Sc", 0.2421, 0.5257, 0.8545], ["O", 0.3218, 0.8143, 0.2756], ["Sc", 0.4817, 0.34, 0.9599], ["O", 0.8115, 0.3701, 0.3606], ["Hf", 0.9385, 0.0747, 0.8642], ["O", 0.8032, 0.8779, 0.5343], ["O", 0.9692, 0.0562, 0.2902], ["Hf", 0.1691, 0.2664, 0.9171], ["O", 0.6748, 0.9912, 0.1914], ["N", 0.0875, 0.7961, 0.3965], ["Sc", 0.6945, 0.9354, 0.3632], ["O", 0.7775, 0.2055, 0.915], ["O", 0.5595, 0.8176, 0.3199], ["O", 0.4121, 0.759, 0.0473], ["O", 0.1484, 0.39, 0.7633], ["O", 0.4662, 0.0769, 0.3557], ["O", 0.5679, 0.9395, 0.5227], ["Sc", 0.2546, 0.8606, 0.1121], ["O", 0.7366, 0.1016, 0.4209], ["O", 0.0869, 0.9441, 0.1052], ["O", 0.1257, 0.1531, 0.7704], ["O", 0.8211, 0.8088, 0.2965], ["O", 0.6867, 0.6504, 0.4723], ["Sc", 0.4027, 0.9046, 0.4192], ["Sc", 0.5096, 0.6058, 0.0569], ["Sc", 0.1448, 0.7931, 0.88], ["Sc", 0.6616, 0.5395, 0.8302], ["O", 0.5698, 0.3793, 0.4691], ["O", 0.5035, 0.7307, 0.6781], ["Hf", 0.0332, 0.5883, 0.0467], ["Sc", 0.8518, 0.2018, 0.3126], ["O", 0.3479, 0.2192, 0.8692], ["Hf", 0.6889, 0.0911, 0.0398], ["O", 0.0441, 0.2955, 0.2479], ["Hf", 0.8354, 0.0813, 0.5822], ["O", 0.3841, 0.9999, 0.1182], ["O", 0.4031, 0.9922, 0.7614], ["Hf", 0.0513, 0.291, 0.6449], ["Sc", 0.0848, 0.1203, 0.1583], ["O", 0.5161, 0.1817, 0.0521], ["Sc", 0.6714, 0.6803, 0.2833], ["N", 0.3678, 0.3405, 0.2483], ["O", 0.1196, 0.5489, 0.2356], ["O", 0.6543, 0.7351, 0.1083], ["O", 0.903, 0.7381, 0.0415], ["O", 0.0235, 0.914, 0.8228], ["O", 0.9116, 0.1967, 0.721], ["Sc", 0.8979, 0.8442, 0.709], ["O", 0.1648, 0.714, 0.0467], ["O", 0.3871, 0.4938, 0.9691], ["O", 0.2802, 0.9114, 0.9302], ["Sc", 0.9576, 0.4549, 0.2905], ["Sc", 0.9234, 0.5729, 0.7433], ["Hf", 0.9222, 0.7496, 0.4431], ["O", 0.2376, 0.2101, 0.0849], ["O", 0.0517, 0.6207, 0.8618], ["O", 0.3338, 0.5509, 0.4456], ["Sc", 0.7274, 0.7958, 0.9481], ["O", 0.9525, 0.1972, 0.4905], ["O", 0.6919, 0.1979, 0.6255], ["Sc", 0.7614, 0.4735, 0.4988]]}, "structure_after_r2scan": {"lattice_angstrom": [[10.895, 0.247, -0.099], [0.247, 10.921, 0.069], [-0.099, 0.069, 11.322]], "sites_fractional": [["O", 0.8931, 0.4954, 0.1155], ["Hf", 0.3708, 0.1575, 0.2174], ["Sc", 0.1533, 0.8383, 0.5689], ["Hf", 0.455, 0.4443, 0.3495], ["O", 0.2147, 0.0996, 0.2933], ["O", 0.8038, 0.9947, 0.7429], ["O", 0.1769, 0.2224, 0.5354], ["Hf", 0.1018, 0.0892, 0.4379], ["Hf", 0.3702, 0.6361, 0.6274], ["Sc", 0.5329, 0.8726, 0.138], ["O", 0.0163, 0.1821, 0.98], ["O", 0.8175, 0.4594, 0.8535], ["Sc", 0.7543, 0.3093, 0.7518], ["Sc", 0.7938, 0.3709, 0.0265], ["O", 0.4331, 0.1927, 0.6159], ["O", 0.0177, 0.9845, 0.5714], ["O", 0.9095, 0.4244, 0.6273], ["O", 0.6607, 0.4617, 0.6406], ["Sc", 0.4999, 0.3551, 0.6497], ["O", 0.5431, 0.5598, 0.2476], ["Sc", 0.5572, 0.1461, 0.4966], ["Hf", 0.4109, 0.0528, 0.9401], ["O", 0.3163, 0.7641, 0.5059], ["O", 0.8344, 0.9769, 0.0024], ["N", 0.2759, 0.7138, 0.7635], ["Sc", 0.9136, 0.8906, 0.156], ["O", 0.7815, 0.2237, 0.1457], ["Sc", 0.6568, 0.7815, 0.5966], ["O", 0.9282, 0.5659, 0.4222], ["Sc", 0.1916, 0.3841, 0.1706], ["N", 0.1474, 0.4384, 0.9992], ["O", 0.2561, 0.9915, 0.522], ["Sc", 0.2272, 0.68, 0.3499], ["N", 0.578, 0.9463, 0.9641], ["O", 0.5886, 0.6843, 0.9078], ["O", 0.0101, 0.7164, 0.6232], ["O", 0.5778, 0.3489, 0.8111], ["Sc", 0.4355, 0.8029, 0.8587], ["O", 0.626, 0.4377, 0.0317], ["O", 0.361, 0.4709, 0.7008], ["N", 0.7857, 0.7039, 0.7536], ["Sc", 0.2965, 0.1011, 0.6677], ["Sc", 0.2407, 0.5283, 0.849], ["O", 0.3177, 0.8122, 0.2775], ["Sc", 0.4838, 0.3453, 0.9568], ["O", 0.7983, 0.3863, 0.351], ["Hf", 0.9197, 0.0726, 0.87], ["O", 0.8089, 0.8792, 0.5362], ["O", 0.9663, 0.0619, 0.2944], ["Hf", 0.1638, 0.2692, 0.9164], ["O", 0.6898, 0.9883, 0.1936], ["N", 0.0895, 0.7934, 0.405], ["Sc", 0.6946, 0.9346, 0.3656], ["O", 0.7664, 0.2031, 0.9127], ["O", 0.5611, 0.8196, 0.3159], ["O", 0.4182, 0.7594, 0.0509], ["O", 0.115, 0.4055, 0.7667], ["O", 0.4691, 0.0754, 0.3501], ["O", 0.5648, 0.9313, 0.5184], ["Sc", 0.2545, 0.8621, 0.115], ["O", 0.7342, 0.1029, 0.4218], ["O", 0.0798, 0.9467, 0.1154], ["O", 0.1438, 0.1633, 0.7627], ["O", 0.8256, 0.8033, 0.3032], ["O", 0.7031, 0.6566, 0.4722], ["Sc", 0.4028, 0.9046, 0.4147], ["Sc", 0.522, 0.5994, 0.0596], ["Sc", 0.1495, 0.7993, 0.883], ["Sc", 0.6601, 0.5677, 0.7914], ["O", 0.544, 0.3357, 0.4627], ["O", 0.5255, 0.6969, 0.6867], ["Hf", 0.0372, 0.5979, 0.0486], ["Sc", 0.8427, 0.2084, 0.3161], ["O", 0.3477, 0.2277, 0.8803], ["Hf", 0.6866, 0.0963, 0.0481], ["O", 0.0372, 0.2987, 0.2464], ["Hf", 0.8351, 0.0824, 0.5831], ["O", 0.3846, 0.9991, 0.1195], ["O", 0.4061, 0.9829, 0.773], ["Hf", 0.05, 0.2857, 0.6457], ["Sc", 0.0755, 0.126, 0.1583], ["O", 0.5121, 0.1813, 0.0576], ["Sc", 0.6745, 0.6754, 0.2873], ["N", 0.3648, 0.3437, 0.2382], ["O", 0.1147, 0.5528, 0.2274], ["O", 0.6622, 0.7292, 0.1151], ["O", 0.904, 0.7463, 0.0488], ["O", 0.019, 0.9173, 0.827], ["O", 0.9114, 0.1937, 0.7231], ["Sc", 0.9023, 0.8402, 0.7099], ["O", 0.17, 0.719, 0.0463], ["O", 0.394, 0.5085, 0.9569], ["O", 0.2787, 0.9173, 0.9367], ["Sc", 0.952, 0.46, 0.2803], ["Sc", 0.9407, 0.5589, 0.7502], ["Hf", 0.927, 0.7417, 0.451], ["O", 0.2278, 0.2077, 0.0858], ["O", 0.0554, 0.6328, 0.8671], ["O", 0.3403, 0.5435, 0.4463], ["Sc", 0.7308, 0.7956, 0.9589], ["O", 0.9462, 0.2026, 0.491], ["O", 0.6886, 0.1991, 0.6236], ["Sc", 0.7793, 0.4763, 0.5022]]}, "run_times": ["r²SCAN and HSE06 on the channel's crystal in our DFT code (4 atoms): 11 s on 16 vCPUs (Intel Xeon).", "melt, quench and vibrations of the glass with PET-MAD, 6 runs (103 atoms): 2,882 to 3,126 s each on 4 vCPUs (AMD EPYC).", "r²SCAN relaxation of the glass in our DFT code, 6 runs (103 atoms): 151 to 494 s each on 16 vCPUs (AMD EPYC, Intel Xeon).", "levels of the glass in our DFT code, once with HSE06 and twice with dielectric-dependent PBE0, 6 runs (103 atoms): 310 to 1,137 s each on 16 vCPUs (AMD EPYC, Intel Xeon).", "melt and quench of the insulator on the channel with PET-MAD, 10 runs (287 atoms): 1,203 to 3,699 s each on 16 vCPUs (AMD EPYC).", "r²SCAN relaxation of the stack in our DFT code, 10 runs (377 atoms): 446 to 960 s each on 16 vCPUs (AMD EPYC, Intel Xeon)."]}